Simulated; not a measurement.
{"step": "H2* → 2 H*", "covered_by": "I*, 11 in the cell, or 7.5 a nm²", "face": "θ-CuAl₂(001)", "about": "Part of a network of reactions for the thermal atomic layer deposition of CuAl2 on itself. The slab was cut from the crystal at rev-vdW-DF2's lattice (a = 6.044, c = 4.870 Å), and is 7.1 Å thick, with its lowest 55% of atoms held and Al outermost. In rev-vdW-DF2 it had the lowest surface energy of 29 endings of 9 low-index faces that aren't polar, each in its smallest cell, at chemical potentials midway between those of the film's equilibria with its two neighbouring solids. In rev-vdW-DF2's tests of this slab with Cl, CO and an adatom, a finer k-mesh than the energies' moved an energy of adsorption by up to 0.07 eV (5.8%), a wider cell (where the site was the same) by 0.02 eV (1.8%), and more held layers by 0.10 eV (8.0%), where the percentages are of those energies' mean size. The film is taken to be this form of the crystal, though it may grow in another, or be amorphous.", "method": "Plane-wave PAW DFT in our DFT code. rev-vdW-DF2 made the structures and vibrations, from starts that learned potentials proposed, and r²SCAN+rVV10, optB88-vdW and RPBE are single points on those structures. optB88-vdW is close kin to rev-vdW-DF2, so their agreement shows little. RPBE has no dispersion, so it binds large fragments too weakly, to the slab and to each other. A star marks what is adsorbed. Energies are electronic, with no zero-point energy unless they say so. PET-MAD ran with D3 dispersion. The slab is Al64Cu24, with its lowest 48 atoms held, in a cell of 1.46 nm² by 25 Å, with a dipole correction. Its k-mesh is 3×3 for structures and 3×3 for energies, which are extrapolated from a Gaussian smearing of 0.2 eV. Each energy had a search for lower electronic states. rev-vdW-DF2's also tested for a magnet, and the other methods have spin only where it found one. In a bond or a structure the slab's atoms are marked (s) and the layer's (l), and z is from the slab's highest atom under the layer alone. Atoms count as bonded within 1.22 times the sum of their covalent radii plus 0.1 Å, and hollows of different stacking aren't told apart. Wavenumbers are with the slab held still, so by the reduced mass the stretch of a bond to one of its atoms is too low, by up to about half where that atom is much the lighter. The layer is held still too, so the stretch of a heavy atom's bond to one of its light atoms can be several times too low. The layer's copies are spectators, and whatever the equation names is added to them. Every structure has that same count, which stay whole on the slab but are arranged anew, and its energy is taken against the layer alone, as its own search arranged it, which needn't be the lowest way. What is added can squeeze the spectators into the rest of a small cell, which can cost more than on a wide face at this coverage. Only a metal atom that is added, bare or in a complex, may bond to spectators, and not if one of its ligands is their like. Any other bond to one counts as another species, and so as another step. Whether such a layer would form, or last at a process's temperature, isn't tested here. Each reactant and product is at its lowest found, in a cell of its own with the whole layer. But H2* was sought by landing the free molecule, so a lower form may lie behind a barrier. A path may pass through such a form, and the values still count from the given one.", "the_layer_alone_in_rev-vdW-DF2": {"copies_by_their_bonds": {"I to 2 Al": 4, "I to 1 Al": 4, "I to 3 Al": 3}, "it_rebuilds_the_face": "It moves atoms of the slab by up to about 1.6 Å."}, "search": "The learned potential PET-MAD began 18 scans and 40 guesses with the bonds half made, tried tops in 112 further arrangements of the spectators, and refined the lowest. DFT tried 3 of its lowest paths, and a lower one may exist. Moves between sites, of the spectators too, are taken to be faster than the step.", "known_errors": ["Against 15 barriers of small molecules on Ru, Rh, Ir and NiAl, derived from measurements (three are those of functionals that match molecular beams, one of them RPBE), the mean absolute error was 0.41 eV (46% of the mean size) in rev-vdW-DF2, 0.50 (55%) in r²SCAN+rVV10, 0.35 (39%) in optB88-vdW and 0.16 (18%) in RPBE. On average rev-vdW-DF2 put the 7 from the gas 0.56 eV (77%) too low, the 5 splittings on the surface 0.29 eV (31%) too low and the 3 recombinations 0.28 eV (22%) too high. In rev-vdW-DF2, 29 differences between them of over 0.2 eV (0.87 on average) were 58% off, and 86% had the right sign. So rev-vdW-DF2 missed our pass mark (0.2 eV and 25%, with differences under 50% off and 85% right in sign). RPBE met it. Trends between faces are barely tested. No measured case had a halogen, a precursor or a large ligand, or was on Mo or a silicide.", "That check is of clean faces. Among spectators only two values were checked, water's binding among O on Ru and CO's barrier to burning among O on Rh (with 0.44 of a layer, against the measured 0.5), and the mean absolute error was 0.18 eV (20% of the mean size) in rev-vdW-DF2, 0.33 (37%) in r²SCAN+rVV10, 0.18 (21%) in optB88-vdW and 0.27 (30%) in RPBE. These are too few for a pass.", "A lower arrangement may exist. A fragment that is no step's reactant has seldom had such a start.", "Of 161 random states and tops on covered faces, a search twice as long from another seed found one lower by over 0.1 eV for 29 (18%), by 1.12 eV at most, and only a higher one for 25. It found one for 1 of the 2 that had none.", "In 14 random cases with no spin in the narrower cells, VASP's r²SCAN+rVV10 gave the saddles' heights over their two ends within 0.008 eV of this program's on average (1.0% of their mean size), and 0.04 eV at worst."], "outcome": "The top is a saddle that was converged on DFT's forces, with a negative curvature along its mode. DFT relaxations from its two sides gave the structures before and after it. Those could stop at 0.05 eV/Å, so either may be a shelf and no true minimum.", "top_above_the_reactants_eV": {"covered": {"rev-vdW-DF2": 1.23, "r²SCAN+rVV10": 1.1, "optB88-vdW": 1.33, "RPBE": 1.47, "range": "0.37 eV, 29% of their mean size (0.23 eV without RPBE)"}, "clean": {"rev-vdW-DF2": 0.63, "r²SCAN+rVV10": 0.56, "optB88-vdW": 0.68, "RPBE": 0.73}}, "top_above_the_free_molecule_eV": {"covered": {"rev-vdW-DF2": 1.16, "r²SCAN+rVV10": 1.05, "optB88-vdW": 1.24, "RPBE": 1.49, "range": "0.44 eV, 36% of their mean size (0.19 eV without RPBE)", "signs": "agree"}, "clean": {"rev-vdW-DF2": 0.58, "r²SCAN+rVV10": 0.51, "optB88-vdW": 0.61, "RPBE": 0.74}}, "top_above_the_products_eV": {"covered": {"rev-vdW-DF2": 1.1, "r²SCAN+rVV10": 1.02, "optB88-vdW": 1.02, "RPBE": 1.07, "range": "0.08 eV, 8% of their mean size (0.08 eV without RPBE)"}, "clean": {"rev-vdW-DF2": 0.76, "r²SCAN+rVV10": 0.66, "optB88-vdW": 0.9, "RPBE": 0.81}}, "reaction_energy_eV": {"covered": {"rev-vdW-DF2": 0.12, "r²SCAN+rVV10": 0.08, "optB88-vdW": 0.31, "RPBE": 0.4, "range": "0.32 eV, 141% of their mean size (0.23 eV without RPBE)", "signs": "agree"}, "clean": {"rev-vdW-DF2": -0.13, "r²SCAN+rVV10": -0.1, "optB88-vdW": -0.22, "RPBE": -0.07}}, "rise_of_the_top_from_the_clean_face_eV": {"rev-vdW-DF2": 0.58, "r²SCAN+rVV10": 0.54, "optB88-vdW": 0.63, "RPBE": 0.74, "range": "0.20 eV, 32% of their mean size (0.09 eV without RPBE)", "signs": "agree"}, "rates": {"about": "By transition-state theory, at kT/h over the highest in free energy of the top and the two sides, with no tunnelling, diffusion or count of equivalent paths. Where two fragments meet, a constant is per site, and is to be multiplied by both coverages. The adsorbate's atoms vibrate harmonically on a rigid slab, with imaginary modes and those under 50 cm⁻¹ raised to that, which understates the entropy of what is loosely bound. They leave out the layer's own vibrations and the entropy of its arrangements.", "°C": [200, 300, 400], "forward": {"rev-vdW-DF2_zero_point_change_to_the_top_eV": -0.02, "rev-vdW-DF2_prefactor_over_the_top_at_300_°C_per_s": "7.1e+09", "log10_rate_constant_per_s": {"rev-vdW-DF2": [-2.8, -0.8, 0.7], "r²SCAN+rVV10": [-1.5, 0.3, 1.6], "optB88-vdW": [-3.9, -1.6, -0.1], "RPBE": [-5.4, -2.9, -1.1], "range": [3.9, 3.2, 2.7], "range_without_RPBE": [2.4, 1.9, 1.7]}}, "backward": {"rev-vdW-DF2_zero_point_change_to_the_top_eV": -0.07, "rev-vdW-DF2_prefactor_over_the_top_at_300_°C_per_s": "8.0e+12", "log10_rate_constant_per_s": {"rev-vdW-DF2": [1.9, 3.8, 5.2], "r²SCAN+rVV10": [2.7, 4.6, 5.8], "optB88-vdW": [2.8, 4.6, 5.9], "RPBE": [2.2, 4.1, 5.5], "range": [0.9, 0.8, 0.7], "range_without_RPBE": [0.9, 0.8, 0.7]}}, "from_the_gas": {"about": "Of an ideal gas that is trapped at every collision, and then either leaves or takes this step, on 15 sites a nm². It assumes a free way to where the path begins, which may be a ready hole in the layer, so the real chance may be orders of magnitude lower.", "collisions_per_site_and_s_at_10_Pa": [57000.0, 52000.0, 48000.0], "log10_chance_per_collision_if_the_way_in_is_free": {"rev-vdW-DF2": [-14.0, -11.8, -10.3], "r²SCAN+rVV10": [-12.8, -10.8, -9.5], "optB88-vdW": [-14.8, -12.5, -10.9], "RPBE": [-17.4, -14.7, -12.7], "range": [4.6, 3.9, 3.2], "range_without_RPBE": [2.0, 1.7, 1.4]}}}, "in_rev-vdW-DF2": {"apart": {"H2*": "it lies clear of the slab", "H*": "H to 2 Al"}, "along_the_path": {"before": {"eV_against_the_top_on_the_structures_mesh": -1.0, "parting_H1–H2_Å": 0.75, "bonded": "it lies clear of the slab"}, "top": {"eV_against_the_top_on_the_structures_mesh": 0.0, "parting_H1–H2_Å": 1.16, "bonded": "H to 1 Al; H to 1 Al and 1 Cu"}, "after": {"eV_against_the_top_on_the_structures_mesh": -0.49, "parting_H1–H2_Å": 2.39, "bonded": "H to 1 Al; H to 2 Al and 1 Cu"}}, "at_the_top": {"bonds_to_the_slab_Å": {"H1–Al(s)": [1.7], "H2–Cu(s)": [1.78], "H2–Al(s)": [1.84]}, "bader_charge_e": -0.6, "bader_charges_e": {"H1": -0.45, "H2": -0.16}, "work_function_eV": {"the_layer_alone": 4.92, "with_it": 4.9}, "wavenumbers_cm-1": "1088i 403 647 775 1109 1502", "to_the_nearest_spectators_Å": ["H1–I(l) 2.94", "H2–I(l) 3.12", "H1–I(l) 3.54"], "structure_Å": "H1 0.00 0.00 0.84; H2 0.34 0.77 0.04; Al(s) 0.05 -0.95 -0.56; Cu(s) 1.00 1.25 -1.53; I(l) -2.08 2.01 1.38; I(l) 1.49 2.59 2.30; I(l) 0.85 -3.27 1.91"}}, "notes_on_the_results": {"doubts": ["H2*, with the layer, moves an atom of the slab by about 1.59 Å, so it doesn't simply lie on the face as that was cut.", "H*, with the layer, moves an atom of the slab by about 0.77 Å, so it doesn't simply lie on the face as that was cut.", "The top, with the layer, moves an atom of the slab by about 1.6 Å, so it doesn't simply lie on the face as that was cut."]}, "run_times": ["a search for a fragment's layers with the learned potential PET-MAD (104 atoms): 2,103 s on 16 vCPUs (AMD EPYC).", "anneals by molecular dynamics, and relaxations with a learned potential, and not DFT (99 atoms): 122 s on one shared H100.", "relaxations with a learned potential, and not DFT (99 atoms): 2 s on one shared H100.", "rev-vdW-DF2 relaxation of a slab in our DFT code, 5 runs (99 atoms): 117 to 180 s each on 16 vCPUs (AMD EPYC).", "rev-vdW-DF2 single point on a slab in our DFT code, with a search for lower electronic states, 4 runs (99 to 101 atoms): 47 to 394 s each on 16 vCPUs (AMD EPYC).", "a search for a fragment's poses with the learned potential PET-MAD (90 atoms): 139 s on 16 vCPUs (AMD EPYC).", "a search for a step's saddles with the learned potential PET-MAD, 2 runs (90 to 101 atoms): 840 to 3,590 s each on 16 vCPUs (AMD EPYC, Intel Xeon).", "a search for a fragment's poses among spectators with the learned potential PET-MAD (101 atoms): 1,030 s on 16 vCPUs (Intel Xeon).", "rev-vdW-DF2 search for a saddle and its ends in our DFT code, with the learned potential PET-MAD choosing the steps (101 atoms): 3,626 s on 16 vCPUs (Intel Xeon).", "r²SCAN+rVV10 single point on a slab in our DFT code, with a search for lower electronic states, 2 runs (99 to 101 atoms): 138 to 162 s each on 16 vCPUs (AMD EPYC).", "optB88-vdW single point on a slab in our DFT code, with a search for lower electronic states, 2 runs (99 to 101 atoms): 39 to 51 s each on 16 vCPUs (AMD EPYC, Intel Xeon).", "RPBE single point on a slab in our DFT code, with a search for lower electronic states, 2 runs (99 to 101 atoms): 32 to 86 s each on 16 vCPUs (AMD EPYC, Intel Xeon).", "rev-vdW-DF2 force constants of an adsorbate by finite differences in our DFT code (101 atoms): 439 s on 16 vCPUs (Intel Xeon)."]}